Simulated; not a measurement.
{"formula": "ScGe2", "space_group": "Cmcm", "property": "dilute substitutional solute", "of": {"solute": "P"}, "method": {"name": "r²SCAN supercell, relaxed in a fixed cell and corrected for its strain", "program": "dft", "known_error": "In pure non-magnetic metals, plain r²SCAN missed 22 measured heats of solution by 0.13 eV on average and up to 0.5, 32 changes of volume by 0.6 Å³ and up to 3.8, with transition metals' the worst, and 18 bindings with a vacancy by 0.07 eV and up to 0.2, and all three heats at saturation were 0.3 to 0.7 eV too high; no compound was checked."}, "notes": ["One atom of P took the place of one of Ge or Sc in a supercell of 54 atoms that repeats every 9.5 Å, and the atoms were relaxed in the fixed cell. Each of three unlike sites was calculated.", "An element's sites are numbered in the order in which the structure lists them."], "structure": {"cell": {"a": 3.862, "b": 15.099, "c": 3.786}, "sites": [["Sc", "4c", 0, 0.103, 0.25], ["Ge", "4c", 0, 0.4444, 0.25], ["Ge", "4c", 0, 0.7482, 0.25]], "relaxed_in": "r²SCAN", "starting_structure": "a calculated one from the Materials Project"}, "values": {"replaces": "Ge", "site": ["Ge", "4c", 0, 0.4444, 0.25], "heat_of_solution_from_its_element_eV": -0.76, "chemical_potential_of_the_replaced_atom_for_that_heat_from_its_element_eV": 0.0, "heat_of_solution_at_saturation_eV": 0.84, "change_of_volume_Å3_per_solute_atom": -5.0}, "ground_state": {"method": "r²SCAN", "program": "dft", "energy_above_hull_meV_per_atom": 21, "magnetic_order": "none"}, "notes_on_the_results": {"notes": ["Its heat of solution on Ge1 is −0.76 eV, counted from black P (space group Cmce; measured enthalpies usually start from red P or else from white P, which lies higher), so dissolving it gives off heat. By these energies the host lies above a mixture of other phases, and so can't grow in equilibrium. The conditions that those would set stand in for its growth, with a chemical potential, counted from the element at 0 K, of 0.00 eV for Ge. The heat would be −0.51 eV on Ge2 and 2.25 eV on Sc. At saturation the heat on Ge1 is 0.84 eV, with chemical potentials, counted from the elements at 0 K, of −1.60 eV for P and 0.00 eV for Ge, in equilibrium with solid ScGe from the Materials Project and solid ScP from the Materials Project. The higher the heat at saturation, the less dissolves. The host lies 21 meV per atom above its competing phases of other formulas, and is taken as level with them for the chemical potentials, which is a convention: setting them by the host and some of those phases could move a heat by many times that much.", "With the P on Ge1, relaxing moves the nearest atoms: 2 Ge by 0.07 Å outwards; 4 Sc by 0.09 Å inwards. The P ends 0.17 Å off the site, and as nearest neighbours has 2 Ge at 2.49 Å and 6 Sc at 2.76 to 2.95 Å. By the cell's stress and the host's bulk modulus, each atom of P would shrink the crystal by 5.0 Å³, or 27% of a mean atom's volume. This state has no moments, and no run started with one on the solute.", "On Ge2 the P would change the volume by −3.2 Å³, and has 4 Ge at 2.69 Å and 4 Sc at 2.86 Å. On Sc it would change the volume by +8.0 Å³, ends 0.94 Å off the site, and has 4 Ge at 2.49 Å.", "No site between the atoms was calculated. Each cell was relaxed again after the P had been pushed 0.3 Å off its place, so that no symmetry could hold it. That gained no more than 0.02 eV. A lower form may still have been missed. Zero-point motion and the entropy of vibrations are left out.", "The remaining notes are on the crystal's structure and ground state.", "An estimate puts this formula's other structure higher. It rests on a stored DFT result in the DFT code's r²SCAN."]}, "run_times": {"this_property": ["Choice of a supercell: 2 s on 16 vCPUs (AMD EPYC).", "r²SCAN single point (6 atoms, 1,296 k-points): 15 s on 4 vCPUs (AMD EPYC).", "r²SCAN single point, 2 runs (6 atoms, 1,296 k-points): 17 to 18 s each on 4 vCPUs (AMD EPYC).", "r²SCAN single point, 6 runs (54 atoms): from 33 s (16 k-points, spin-polarised) to 1.7 min (144 k-points) on 16 vCPUs (AMD EPYC), summing to 6.8 min.", "r²SCAN relaxation in a fixed cell, 9 runs (54 atoms, 16 k-points): from 27 s (4 steps) to 63 s (6 steps) on 16 vCPUs (AMD EPYC), summing to 6.0 min.", "Together these used 3.5 vCPU-hours.", "Its runs, timed or not, include those on the perfect crystal, but not any shared ones behind its elements' energies and its competing phases."]}}